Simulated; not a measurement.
{"formula": "YGaS3", "space_group": "Ama2", "property": "point defect", "of": {"defect": "Y on Ga's site"}, "method": {"name": "r²SCAN+rVV10 supercell at one k-point, searched from several starting structures in PBEsol, corrected for its size, and set against HSE06's band edges", "program": "VASP 6.6.1, with our DFT code for the band edges and the permittivity, and pydefect 0.10.1 for the correction"}, "notes": ["Charges from +2 to −2 were calculated, in a supercell of 50 atoms whose images lie 10.0 Å apart. There, at one mean-value k-point, away from Γ, VASP relaxed 16 defect structures with PBEsol, and then, with r²SCAN+rVV10, the best at each charge that the defect held. A relaxation stops, often at its first step in the second functional, once it is predicted to gain under 4 meV more in the first or 8 meV in the second, and that gain is counted. One that runs out of steps may have up to 50 meV left. The size correction (after Kumagai and Oba) uses a static permittivity of 5.8 to 11.4 by axis.", "An electron that might trap itself beside it wasn't sought. Only the nearest neighbours are listed, so longer bonds may be left out.", "The remaining notes are on the crystal's structure and ground state.", "The gap in r²SCAN+rVV10 is typically 20 to 30% too narrow, by our tests."], "caution": "Some of these results are doubtful; see the notes after them.", "structure": {"cell": {"a": 3.861, "b": 20.722, "c": 6.328}, "sites": [["Y", "4b", 0.25, 0.1698, 0], ["Ga", "4b", 0.25, 0.3834, 0.0646], ["S", "4b", 0.25, 0.0713, 0.7063], ["S", "4b", 0.25, 0.2822, 0.2301], ["S", "4b", 0.25, 0.39, 0.7133]], "relaxed_in": "r²SCAN+rVV10", "starting_structure": "a calculated one from the Alexandria database"}, "values": {"stable_charges": null, "transition_levels": null, "formation_energy_with_fermi_level_at_valence_band_top_eV": null, "formation_energy_with_fermi_level_in_mid_gap_eV": null}, "ground_state": {"method": "r²SCAN+rVV10", "program": "our DFT code", "energy_above_hull_meV_per_atom": 63, "magnetic_order": "none"}, "notes_on_the_results": {"notes": ["The band edges are HSE06's, by our DFT code, 2.8 eV apart. Aligned by the mean electrostatic potential, HSE06's valence-band top lies 0.38 eV below r²SCAN+rVV10's, and its conduction-band bottom 0.24 eV above r²SCAN+rVV10's, whose gap is 2.22 eV with the supercell's settings. Unless it is said below, a deep level stays put while those edges move, so its depth changes by that edge's shift.", "The defect's levels aren't settled, since at a charge of +2 the whole cell rearranged. Started from the same rearrangement, the perfect supercell gains nothing that matters in PBEsol, so the rearrangement is the defect's own, and reaches too far for this cell.", "The study goes on without counting those runs of the defect, so none of the numbers below is settled. As the Fermi level rises through the gap, the defect's charge goes from +1 to 0. (+1/0) lies 0.36 eV above the valence-band top and 2.48 eV below the conduction-band bottom: its hole traps itself on a pair of S that were 3.28 Å apart. That comes from the closed shell's own orbital, counted from the band edge, which avoids the self-interaction that spreads such a carrier. This level moves with that edge, so HSE06's shift is no part of its depth. This study doesn't try the perfect crystal, which may trap a hole as deeply by itself.", "At a charge of 0, it has 5 S at 2.55 to 2.97 Å, where Ga had 4 S at 2.23 to 2.34 Å, and lies 0.9 Å off the site. At a charge of +1 the defect has the trapped hole. It is shared by two S, which close from 3.28 to 2.99 Å and hold 36% and 27% of its orbital.", "Formation energy, not settled: 0.71 eV with the Fermi level in mid-gap (0.34 eV at the valence-band top and 0.71 eV at the conduction-band bottom), under the conditions of growth that favour the defect most, with chemical potentials, counted from the elements at 0 K, of −4.63 eV for Y and −0.57 eV for Ga, in equilibrium with solid Ga₂S₃ from the Materials Project and solid Y₃GaS₆ from the Materials Project. These energies put the crystal 63 meV per atom above its competing phases of other formulas, so it is taken as level with them, which narrows the chemical potentials' range or fixes them.", "At a charge of +1 the defect can capture an electron from the conduction-band bottom, which frees 2.48 eV. Its luminescence isn't settled, since its levels aren't, so these numbers are only for information. The atoms then move, by 4.4 amu^½ Å in mass-weighted distance, and give 0.60 eV to phonons, so the emission peaks at 1.88 eV. Of that relaxation, 0.12 eV is the correction for the cell's size, mostly for the ions' polarisation beyond it. The motion and its forces are only those within the cell. By the forces that set off that motion, the phonons' mean energy is 29 meV, and so the Huang–Rhys factor is 21. That makes the band 0.31 eV wide at half its height in the cold, and 0.43 eV at 300 K. The two states' parabolas cross 1.5 eV up, which is the classical barrier to capture without light. Any error in HSE06's gap passes into these energies.", "At a charge of +2 at least one starting structure didn't settle, or rearranged the whole cell, and is left out.", "These further numbers aren't settled. A state at a charge of +2 isn't counted, since the whole cell rearranged. If it is counted, then by r²SCAN+rVV10's own states, at +2, +1 and 0, without the trapped one, the uncounted state at a charge of +2 misses being stable by 0.21 eV."], "on_the_method": {"known_error": "This sort of defect wasn't checked systematically, but donors' levels deeper than 0.1 eV were 0.4 eV from measured ones on average, and anion vacancies' 0.6 eV; formation energies were 0.5 eV off for Schottky and Frenkel pairs, nearly all in halides, and a like calculation of neutral oxygen vacancies was 0.8 eV off."}}, "run_times": {"this_property": ["Our DFT code, r²SCAN single point, 2 runs (10 atoms): 8 s (36 k-points) and 15 s (144 k-points) on 4 vCPUs (AMD EPYC).", "Our DFT code, r²SCAN single point with band energies, 2 runs (10 atoms, 36 k-points): 12 s (bands at 9 k-points) and 25 s (bands at 61 k-points) on 4 vCPUs (AMD EPYC).", "Our DFT code, HSE06 single point with band energies (10 atoms, 36 k-points, bands at 1 k-point): 29 s on 16 vCPUs (AMD EPYC).", "Our DFT code, r²SCAN single point with band energies (10 atoms, 72 k-points, bands at 4 k-points): 17 s on 4 vCPUs (Intel Xeon).", "Our DFT code, r²SCAN DFPT Γ-point phonons, permittivity and Born charges with their ground state (10 atoms, 60 k-points, further k-points of its own for the field's response): 22 s on 16 vCPUs (AMD EPYC).", "pydefect, finite-size charge corrections, 20 runs: 2 to 4 s each on 4 vCPUs (AMD EPYC), summing to 45 s.", "Its runs, timed or not, include those on the perfect crystal, and any on an element, but not those behind its hull of competing phases."]}}